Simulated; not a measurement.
{"formula": "Bi3Ga5O12", "space_group": "Ia-3d", "property": "point defect", "of": {"defect": "Pb on Bi's site"}, "method": {"name": "DD-RSH-CAM supercell at one k-point, with the atoms held where r²SCAN left them after a search in PBEsol, and corrected for its size", "program": "VASP 6.6.1, with our DFT code for the band gap and the permittivities, and pydefect 0.10.1 for the correction", "known_error": "Four deep acceptors' levels were 0.4 to 1.2 eV deeper than measured."}, "notes": ["Charges from +1 to −1 were calculated, in a supercell of 80 atoms whose images lie 10.9 Å apart. There, at one mean-value k-point, away from Γ, VASP relaxed nine defect structures with PBEsol, and then, with r²SCAN, the best at each charge that the defect held. A relaxation stops, often at its first step in the second functional, once it is predicted to gain under 4 meV more in the first or 8 meV in the second, and that gain is counted. One that runs out of steps may have up to 50 meV left. The size correction (after Kumagai and Oba) uses a static permittivity of 54.", "VASP then ran DD-RSH-CAM on four of the defect's structures and on the perfect cell, with the atoms held. Those are the states that were stable in r²SCAN or might become so, and the hybrid hasn't tested any other charge. The valence-band top is the perfect cell's highest level, moved by r²SCAN's step from its k-point to the true top, and the gap of 5.2 eV is DD-RSH-CAM's by our DFT code. These values leave out spin–orbit coupling, which narrows the ground state's gap by 0.59 eV. DD-RSH-CAM's share of exact exchange falls from 100% at short range to 20% at long range, which is the inverse of the crystal's electronic permittivity, and is half way between at 0.4 Å.", "Spin–orbit coupling is left out, and could move a level in the 6p shell of Pb by half an eV or more, though hardly one in its 6s shell.", "Only the nearest neighbours are listed, so longer bonds may be left out.", "In our tests on nine oxides of Zn, Cd or main-group metals, DD-RSH-CAM's gap was always wider than the measured one, by 0.7 eV on average. So this gap may be too wide, and levels may lie nearer one edge or both than is given.", "The remaining notes are on the crystal's structure and ground state.", "With spin–orbit coupling a gap in r²SCAN is usually too narrow, so it needn't be nearer the real one than the gap without."], "caution": "The crystal's structure or ground state is in some doubt; see the notes after the results.", "values": {"host_band_gap_eV": 5.16, "stable_charges": [1, -1], "transition_levels": [{"charges": "+1/-1", "above_valence_band_eV": 1.62, "below_conduction_band_eV": 3.54}]}, "structure": {"cell": {"a": 12.534}, "sites": [["Bi", "24c", 0.125, 0, 0.25], ["Ga", "16a", 0, 0, 0], ["Ga", "24d", 0.375, 0, 0.25], ["O", "96h", 0.0311, 0.0514, 0.6478]], "relaxed_in": "r²SCAN", "starting_structure": "a calculated one from the Alexandria database"}, "ground_state": {"method": "r²SCAN", "program": "our DFT code", "energy_above_hull_meV_per_atom": 25, "magnetic_order": "none"}, "notes_on_the_results": {"notes": ["As the Fermi level rises through the gap, the defect's charge goes from +1 to −1. (+1/−1) lies 1.62 eV above the valence-band top and 3.54 eV below the conduction-band bottom. It takes more than one electron at once (negative U), and there the charge 0 lies 0.11 eV higher.", "Counting from the valence-band top, the study from r²SCAN's energies, in HSE06's gap of 4.4 eV, has (+1/0) at 1.19 eV; (0/−1) at 1.21 eV. That puts (+1/0) 3.22 eV and (0/−1) 3.20 eV below HSE06's conduction-band bottom. That study's energy at a charge of 0 isn't plain r²SCAN's, whose self-interaction tends to spread a carrier. The trapped hole's energy is taken from its orbital, as calculated in the same structure without that carrier.", "At a charge of −1, it has 8 O at 2.55 to 2.63 Å, where Bi had 8 O at 2.43 to 2.54 Å. At a charge of +1, it has 8 O at 2.27 to 2.47 Å, where Bi had 8 O at 2.43 to 2.54 Å.", "With self-interaction taken out, the study in r²SCAN traps a hole 1.21 eV from the valence-band top, at a charge of 0. Methods can differ by half an eV or more on such a carrier, even on one structure.", "The remaining notes are on the crystal's structure and ground state.", "The ground state's band edges weren't searched for again with spin–orbit coupling, so its gap with that may be too wide.", "Without spin–orbit coupling, a wide gap in r²SCAN of an oxide of Bi is typically within about 10% of the measured edge of absorption."]}, "run_times": {"this_property": ["Our DFT code, r²SCAN DFPT permittivity and Born charges with their ground state (80 atoms, 3×3×3 k-mesh, further k-points of its own for the field's response): 48 s on 16 vCPUs (AMD EPYC).", "Our DFT code, RPA@r²SCAN dielectric matrix at one q-point with its ground state (80 atoms, 1 k-point, 4,107 empty bands, 100 eV screening cutoff): 4.4 min on 16 vCPUs (AMD EPYC).", "Our DFT code, DD-RSH-CAM single point (80 atoms, 2×2×2 k-mesh): 4.7 min on 32 vCPUs (Intel Xeon).", "Our DFT code, DD-RSH-CAM's screened stand-in single point with band energies (80 atoms, 2×2×2 k-mesh, bands at 2 k-points): 10 min on 32 vCPUs (Intel Xeon).", "Our DFT code, r²SCAN single point (80 atoms, 3×3×3 k-mesh): 11 s on 16 vCPUs (AMD EPYC).", "Our DFT code, HSE06 single point with band energies (80 atoms, 2×2×2 k-mesh, bands at 2 k-points): 6.7 min on 32 vCPUs (Intel Xeon).", "Our DFT code, r²SCAN single point with band energies (80 atoms, 3×3×3 k-mesh, bands at 4 k-points): 14 s on 16 vCPUs (AMD EPYC).", "Our DFT code, r²SCAN DFPT Γ-point phonons, permittivity and Born charges with their ground state (80 atoms, 3×3×3 k-mesh, further k-points of its own for the field's response): 8.0 min on 16 vCPUs (AMD EPYC).", "pydefect, finite-size charge corrections, 17 runs: 2 to 3 s each on 4 vCPUs (AMD EPYC), summing to 43 s.", "Its runs, timed or not, include those on the perfect crystal, and the semilocal search for the defect's structures."]}}